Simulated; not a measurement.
{"guest": "Nb", "face": "Ni(100)", "about": "Nb in place of Ni, from the face inwards. That bears on whether it gathers at the face of a growing film of Ni, or is buried in it.", "method": "Plane-wave PAW DFT in VASP 6.6.1, with its usual datasets at 450 eV. rev-vdW-DF2 made the structures, from the proposals of the learned potential PET-MAD. RPBE, BEEF-vdW and r²SCAN+rVV10 are single points on those, with all lengths scaled to each one's own lattice. The face is an ideal one, in a small cell with no other defect, and energies are electronic unless they say otherwise. The slab is Ni63, 10.4 Å thick with its lowest 18 atoms held, in a cell of 0.55 nm² by 24 Å. Its k-mesh is 3×3 for structures and 5×5 for energies, which are extrapolated from a Gaussian smearing of 0.2 eV, and have a dipole correction. The slab is a ferromagnet in every run, and rev-vdW-DF2's nonlocal term has its form for spin. Against rev-vdW-DF2's, lengths are +1.8% in RPBE, +1.2% in BEEF-vdW, -0.6% in r²SCAN+rVV10. The guest is counted from solid Nb, and the atom that it replaces from ferromagnetic solid Ni.", "search": "One Ni atom was replaced in each of 4 of its planes. At each site, PET-MAD relaxed 32 starts up to 1.5 Å off the site, and DFT the lowest one or two that stayed within 2.4 Å of it and left the other atoms on theirs. Any structure in which whole planes of the film had slid was set aside, even if lower, since these values are for the unfaulted film. The guest may be lower between the atoms, on top of the face, or where a neighbour has filled the site, none of which is sought here, and nor is any barrier.", "known_errors": ["Our check against measurements, mostly quoted ones, had only lone atoms in pure metals, with no halogen and only two on a lattice site. It added the interstitials' zero-point energies. For the deepest H's energy against the enthalpy of solution in the bulk, in 14 cases (H), rev-vdW-DF2 was off by a mean 0.11 eV (24% of their mean size), and by 21% in the changes between them, which met our mark. The first figure is 42% in RPBE, 52% in BEEF-vdW and 23% in r²SCAN+rVV10. For the face's state against the deepest, beside the enthalpy of segregation, in 15 cases (C, S, Si and H), rev-vdW-DF2 was off by a mean 0.29 eV (23% of their mean size), and by 56% in the changes between them, which missed our mark. The first figure is 25% in RPBE, 25% in BEEF-vdW and 30% in r²SCAN+rVV10. Those on a lattice site were off by 0.70 eV (50%) and 0.75 eV (79%), against measurements that we had marked beforehand as weak.", "In random samples, the differences between a case's states and tops moved by a mean 0.01 eV (1% of their mean size) and at most 0.10 eV, in 174 cases, with two more k-points each way in rev-vdW-DF2. Lone atoms' formation energies then moved by a mean 0.01 eV (1% of their mean size) and at most 0.14 eV, in 171 cases. The Bader charges' grid wasn't tested.", "Our DFT code, a second code with its own datasets, differed on the energies between states and tops by a mean 0.02 eV (1% of their mean size) and at most 0.14 eV, in 122 cases, and in r²SCAN+rVV10 by a mean 0.02 eV (1% of their mean size) and at most 0.15 eV, in 122 cases. It didn't repeat the formation energies.", "On lattice sites, a larger slab moved those differences in rev-vdW-DF2 by a mean 0.11 eV (13% of their mean size) and at most 0.53 eV, in 18 cases, and the formation energies by a mean 0.09 eV (5% of their mean size) and at most 0.59 eV, in 20 cases.", "Between the atoms, a larger slab moved those differences in rev-vdW-DF2 by a mean 0.08 eV (4% of their mean size) and at most 0.37 eV, in 9 cases, and the formation energies by a mean 0.05 eV (4% of their mean size) and at most 0.20 eV, in 9 cases.", "With three times the starts, on the same potential, 1 of 119 states and 1 of 15 tops were new or over 0.05 eV lower."], "sites": [{"site_under_the_outermost_atoms_Å": 0.0, "the_guest_lies": "in the site", "formation_energy_eV": {"rev-vdW-DF2": -0.71, "RPBE": -0.5, "BEEF-vdW": -0.47, "r²SCAN+rVV10": -0.45, "range": "0.26 eV, 49% of their mean size", "signs": "agree"}, "energy_over_that_at_5.2_Å_eV": {"rev-vdW-DF2": 0.08, "RPBE": 0.2, "BEEF-vdW": 0.21, "r²SCAN+rVV10": -0.08, "range": "0.29 eV, 204% of their mean size", "signs": "differ"}, "in_rev-vdW-DF2": {"move_off_the_site_Å": 0.18, "height_over_the_clean_face's_outermost_atoms_Å": 0.18, "nearest_neighbours_Å": {"Ni": [2.48, 2.48, 2.48, 2.48, 2.55, 2.55, 2.55, 2.55]}, "bader_charge_e": 1.06, "largest_move_of_a_film_atom_Å": 0.03, "change_of_the_cell's_moment_μB": -4.5, "it_and_its_neighbours_Å": "Nb 0.00 0.00 0.18; Ni 0.00 2.47 0.02; Ni -2.47 0.00 0.02; Ni 0.00 -2.47 0.02; Ni 2.47 0.00 0.02; Ni -1.23 -1.23 -1.69; Ni -1.23 1.23 -1.69; Ni 1.23 1.23 -1.69; Ni 1.23 -1.23 -1.69"}}, {"site_under_the_outermost_atoms_Å": 1.7, "the_guest_lies": "in the site", "formation_energy_eV": {"rev-vdW-DF2": -1.0, "RPBE": -0.92, "BEEF-vdW": -0.9, "r²SCAN+rVV10": -0.54, "range": "0.46 eV, 55% of their mean size", "signs": "agree"}, "energy_over_that_at_5.2_Å_eV": {"rev-vdW-DF2": -0.22, "RPBE": -0.22, "BEEF-vdW": -0.22, "r²SCAN+rVV10": -0.18, "range": "0.04 eV, 19% of their mean size", "signs": "agree"}, "in_rev-vdW-DF2": {"move_off_the_site_Å": 0.11, "height_over_the_clean_face's_outermost_atoms_Å": -1.58, "nearest_neighbours_Å": {"Ni": [2.48, 2.48, 2.48, 2.48, 2.49, 2.49, 2.49, 2.49, 2.58, 2.58, 2.58, 2.58]}, "bader_charge_e": 1.19, "largest_move_of_a_film_atom_Å": 0.14, "change_of_the_cell's_moment_μB": -4.5, "it_and_its_neighbours_Å": "Nb 0.00 0.00 -1.58; Ni 1.27 -1.27 0.12; Ni -1.27 1.27 0.12; Ni 1.27 1.27 0.12; Ni -1.27 -1.27 0.13; Ni 0.00 -2.49 -1.67; Ni -2.49 0.00 -1.67; Ni 2.49 0.00 -1.67; Ni 0.00 2.49 -1.67; Ni -1.25 -1.25 -3.46; Ni 1.25 -1.25 -3.46; Ni -1.25 1.25 -3.46; Ni 1.25 1.25 -3.46"}}, {"site_under_the_outermost_atoms_Å": 3.4, "the_guest_lies": "in the site", "formation_energy_eV": {"rev-vdW-DF2": -0.77, "RPBE": -0.68, "BEEF-vdW": -0.68, "r²SCAN+rVV10": -0.28, "range": "0.49 eV, 81% of their mean size", "signs": "agree"}, "energy_over_that_at_5.2_Å_eV": {"rev-vdW-DF2": 0.01, "RPBE": 0.02, "BEEF-vdW": 0.01, "r²SCAN+rVV10": 0.09, "range": "0.08 eV, of values near zero", "signs": "too near zero to tell"}, "in_rev-vdW-DF2": {"move_off_the_site_Å": 0.04, "height_over_the_clean_face's_outermost_atoms_Å": -3.41, "nearest_neighbours_Å": {"Ni": [2.49, 2.49, 2.49, 2.49, 2.52, 2.52, 2.52, 2.52, 2.54, 2.54, 2.54, 2.54]}, "bader_charge_e": 1.18, "largest_move_of_a_film_atom_Å": 0.12, "change_of_the_cell's_moment_μB": -4.4, "it_and_its_neighbours_Å": "Nb 0.00 0.00 -3.41; Ni -2.49 0.00 -3.40; Ni 0.00 -2.49 -3.40; Ni 0.00 2.49 -3.40; Ni 2.49 0.00 -3.40; Ni -1.25 -1.25 -5.20; Ni -1.25 1.26 -5.20; Ni 1.26 -1.25 -5.20; Ni 1.26 1.26 -5.20; Ni -1.26 -1.26 -1.59; Ni -1.26 1.26 -1.59; Ni 1.26 -1.26 -1.59; Ni 1.26 1.26 -1.59"}}, {"site_under_the_outermost_atoms_Å": 5.2, "the_guest_lies": "in the site", "formation_energy_eV": {"rev-vdW-DF2": -0.79, "RPBE": -0.7, "BEEF-vdW": -0.68, "r²SCAN+rVV10": -0.36, "range": "0.43 eV, 68% of their mean size", "signs": "agree"}, "in_rev-vdW-DF2": {"move_off_the_site_Å": 0.06, "height_over_the_clean_face's_outermost_atoms_Å": -5.14, "nearest_neighbours_Å": {"Ni": [2.49, 2.49, 2.49, 2.49, 2.53, 2.53, 2.53, 2.53, 2.53, 2.53, 2.53, 2.53]}, "bader_charge_e": 1.18, "largest_move_of_a_film_atom_Å": 0.14, "change_of_the_cell's_moment_μB": -4.3, "it_and_its_neighbours_Å": "Nb 0.00 0.00 -5.14; Ni 0.00 -2.49 -5.15; Ni -2.49 0.00 -5.15; Ni 2.49 0.00 -5.15; Ni 0.00 2.49 -5.15; Ni -1.26 -1.26 -3.35; Ni -1.26 1.26 -3.35; Ni 1.26 -1.26 -3.35; Ni 1.26 1.26 -3.35; Ni -1.25 -1.25 -6.95; Ni -1.25 1.25 -6.95; Ni 1.25 -1.25 -6.95; Ni 1.25 1.25 -6.95"}}], "run_times": ["rev-vdW-DF2 single points on a crystal at several volumes in VASP, 2 runs (1 atoms): 356 to 382 s each on 16 vCPUs (AMD EPYC).", "RPBE single points on a crystal at several volumes in VASP, 2 runs (1 atoms): 25 to 41 s each on 16 vCPUs (AMD EPYC, Intel Xeon).", "BEEF-vdW single points on a crystal at several volumes in VASP, 2 runs (1 atoms): 380 s each on 16 vCPUs (AMD EPYC).", "r²SCAN+rVV10 single points on a crystal at several volumes in VASP, 2 runs (1 atoms): 96 to 106 s each on 16 vCPUs (AMD EPYC).", "a search with the learned potential PET-MAD, 5 runs (63 atoms): 56 to 104 s each on 16 vCPUs (AMD EPYC, Intel Xeon).", "rev-vdW-DF2 relaxation of a slab in VASP, with the learned potential PET-MAD choosing the steps, 6 runs (63 atoms): 2,047 to 3,960 s each on 16 vCPUs (AMD EPYC, Intel Xeon).", "rev-vdW-DF2 single point on a slab in VASP, with Bader's charges by critic2, 5 runs (63 atoms): 3,148 to 4,530 s each on 16 vCPUs (AMD EPYC).", "RPBE, BEEF-vdW and r²SCAN+rVV10 single points on a slab in VASP, 5 runs (63 atoms): 10,118 to 24,019 s each on 16 vCPUs (AMD EPYC, Intel Xeon)."]}